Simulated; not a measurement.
{"formula": "PtO2", "space_group": "R-3m", "property": "relaxed structure and formation energy", "method": {"name": "r²SCAN+rVV10", "program": "our DFT code", "known_error": "On layered crystals in our tests, it missed measured formation enthalpies by 0.08 eV per atom and volumes by 1.9% on average. Its competing phases and elements may have used any of our builds. Put on one zero, their energies agreed within 0.13 meV per atom in nine of ten, but about one magnetic run in fifty ended in another state."}, "notes": ["The values with spin–orbit coupling rest on a further run, with no atom moved. All the others leave it out. In our tests on six compounds, our DFT code and VASP differed by 0.01 eV per atom on average in the coupling's effect on the formation energy.", "The hull is built from a list of measured and predicted phases of these elements, in the same method. Most of those were relaxed by a learned potential and then loosely by DFT, which in a few left the potential's cell as it was.", "In our tests the cohesive energies of 22 transition metals missed by 0.4 eV per atom on average, and a compound carries its elements' errors in proportion.", "A label such as Pt1 counts that element's sites, in the structure's order.", "The formation energy is relative to fcc Pt and O₂ molecules.", "In our tests on compounds of Rh, Ir, Pd, Pt or Au with oxygen or a halogen, the gap in r²SCAN+rVV10 was typically 30 to 50% narrower than HSE06's, which may itself be too wide."], "values": {"formation_energy_eV_per_atom": -0.598, "energy_above_hull_meV_per_atom": 74, "cohesive_energy_eV_per_atom": 4.54, "band_gap_eV": 1.68, "gap_is_direct": false, "least_direct_gap_eV": 2.33, "density_g_per_cm3": 10.85, "volume_Å3_per_atom": 11.58, "magnetic_order": "none", "formation_energy_with_spin_orbit_eV_per_atom": -0.624, "band_gap_with_spin_orbit_eV": 1.7, "least_direct_gap_with_spin_orbit_eV": 2.23, "dimensions_of_bonding": 2, "is_polar": false, "nearest_neighbours_Å": {"Pt–O": 2.03}, "neighbours": {"Pt1": "6 O at 2.03 Å [PtO₆ octahedron, angles 80 to 100°]", "Pt2": "6 O at 2.03 Å [PtO₆ octahedron, angles 79 to 101°]", "O1": "3 Pt at 2.03 Å", "O2": "3 Pt at 2.03 Å"}, "shortest_distances_of_other_pairs_Å": {"Pt–Pt": 3.12}, "lowest_mixture_of_other_formulas": [{"formula": "Pt3O4", "space_group": "Pm-3n", "share_of_atoms": 0.778, "formation_energy_eV_per_atom": -0.594, "structure_is_from": "the Materials Project"}, {"formula": "O2", "space_group": "C2/m", "share_of_atoms": 0.222, "formation_energy_eV_per_atom": -0.068, "structure_is_from": "the Materials Project"}], "energy_above_that_mixture_meV_per_atom": -121}, "measured": ["Measured on PtO2 (P-3m1): band gap 1.8 eV (nanostructure, quoted from Jin et al.).", "Measured on PtO2 (P-3m1): band gap 1.3 eV (film, optical).", "Measured on PtO2 (P-3m1): density 10.2 g/cm³.", "Measured on PtO2 (phase not stated): density 10200 kg/m³ (298 K).", "Measured on PtO2 (phase not stated): density 10200 kg/m³, or 10.2 g/cm³ (298 K).", "Measured on PtO2 (phase not stated): formation enthalpy -133.98 kJ/mol (298 K).", "Measured on PtO2 (phase not stated): formation enthalpy -0.4605 eV/atom."], "structure": {"cell": {"a": 3.118, "c": 24.758}, "sites": [["Pt", "3a", 0, 0, 0], ["Pt", "3b", 0, 0, 0.5], ["O", "6c", 0, 0, 0.1291], ["O", "6c", 0, 0, 0.2955]], "relaxed_in": "r²SCAN+rVV10", "before_relaxation": {"source": "a calculated one from the Alexandria database", "space_group": "R-3m", "cell": {"a": 3.163, "c": 29.16}, "sites": [["Pt", "3a", 0, 0, 0], ["Pt", "3b", 0, 0, 0.5], ["O", "6c", 0, 0, 0.1341], ["O", "6c", 0, 0, 0.3008]]}}, "notes_on_the_results": {"notes": ["DFT reaches this structure both by itself and after a learned potential has taken the relaxation's first steps. No distortion of lower symmetry was looked for, except any that an order of spins or orbitals brings, so the crystal may be unstable against one.", "Through its 6 O, each Pt shares edges with 6 Pt.", "The strongest bonds, judged by their lengths, form layers, and the shortest contact between those is O–O at 2.89 Å.", "The crystal lies 74 meV per atom above another structure of this formula, a measured one (COD 1530633) in space group Pnnm. That structure has a formation energy of −0.671 eV per atom and 10.6 Å³ per atom, and is listed with 6 atoms in its primitive cell. On its own mesh of k-points, that structure's gap is 0.9 eV in r²SCAN+rVV10 (a full calculation, which looks between those k-points, may find it up to 1 eV narrower, or closed).", "No moments survive from a start with parallel spins.", "The band gap is indirect, from a point near k = (0, 0.1, 0.01) to a point near k = (0.34, 0, 0.03). The least direct gap lies at a point near k = (0, 0.27, 0.17). Here k is in the reciprocal axes of the conventional cell."]}, "run_times": {"relaxation_and_ground_state": ["The learned potential PET-MAD, first guess at the structure, which DFT may not use (6 atoms): 12 s on 4 vCPUs (AMD EPYC).", "Our DFT code, r²SCAN+rVV10 single point, 3 runs (6 atoms): from 4 s (128 k-points, spin-polarised) to 6 s (98 k-points, spin-polarised) on 4 vCPUs, summing to 14 s.", "Our DFT code, r²SCAN+rVV10 relaxation, 3 runs (6 atoms): from 8 s (100 k-points, 6 steps) to 11 s (128 k-points, 8 steps) on 4 vCPUs (AMD EPYC), summing to 29 s.", "Our DFT code, r²SCAN+rVV10 relaxation (6 atoms, 675 k-points, 2 steps): 6 s on 16 vCPUs (AMD EPYC).", "Our DFT code, r²SCAN+rVV10 single point with band energies, 3 runs (6 atoms, 169 k-points): from 5 s (bands at 26 k-points) to 9 s (bands at 90 k-points) on 4 vCPUs (AMD EPYC), summing to 20 s.", "Our DFT code, r²SCAN+rVV10+SOC single point with band energies (6 atoms, 100 k-points, bands at 12 k-points): 7 s on 4 vCPUs (AMD EPYC).", "Together these used 7.1 vCPU-minutes."]}}